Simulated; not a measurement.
{"series": "Permittivity and gap: anatase TiO₂ with 1 Dy for Ti in 8 formula units, made neutral, in the lowest arrangement found, stress-free", "what_changes": "what makes it neutral", "about": "These values are gathered from the members' own records, and the series may have further members that aren't given here. A pair of members is compared in the methods that have both. The methods disagree on it if two put it in opposite orders, each by more than any stated margin, and it's otherwise too close to tell if one is within that margin. Signs are counted likewise. A percentage is null where the mean size is within the margin. Agreement between methods doesn't show that they're right.", "quantities": [{"quantity": "1000 over the mean static permittivity", "methods_and_checks": ["DFT in VASP at 0 K, in small ordered cells, from structures that the learned potential PET-MAD proposed. Each functional has its own relaxations. A ferroelectric cell's permittivity is that of one frozen domain. So a dopant or strain that makes it more polar can lower it here, and yet raise it at room temperature, by bringing the Curie point nearer. No such permittivity has a check against measurements. Of the checks against measurements that bear on such cells, r²SCAN+rVV10 passed 1 and missed 3, as the members' records say. It missed the check of changes with doping and alloying. A doped cell is one arrangement in one shape of cell, either of which can decide the sign of a change."], "members": [{"member": "1 F for O", "note": "By formal charges, its ions' shifts give a polarisation in µC/cm² of 5.1 in r²SCAN+rVV10, 5.2 in PBEsol and 5.8 in the LDA. Its own record lists a doubt.", "r²SCAN+rVV10": 11.8, "PBEsol": 8.3, "LDA": 21.3}, {"member": "1 Ta for Ti", "note": "By formal charges, its ions' shifts give a polarisation in µC/cm² of 5 in r²SCAN+rVV10, 4.9 in PBEsol and 4.9 in the LDA. Its own record lists a doubt.", "r²SCAN+rVV10": 22.1, "PBEsol": 21.2, "LDA": 15.2}, {"member": "1 interstitial H", "note": "By formal charges, its ions' shifts give a polarisation in µC/cm² of 5.7 in r²SCAN+rVV10, 5.6 in PBEsol and 5.8 in the LDA. Its own record lists a doubt.", "r²SCAN+rVV10": 20.0, "PBEsol": 18.0, "LDA": 30.2}], "agreement": {"margin": 0.4, "all methods": {"on_each_member's_sign": {"agree": 3, "disagree": 0}, "on_each_pair's_order": {"agree": 1, "disagree": 2}}, "PBEsol against r²SCAN+rVV10": {"on_each_member's_sign": {"agree": 3, "disagree": 0}, "on_each_pair's_order": {"agree": 3, "disagree": 0}, "mean_difference": -2.13, "mean_absolute_difference_as_percent_of_the_mean_size": 11.9, "mean_absolute_difference_in_changes_between_members_as_percent_of_their_mean_size": 25.2}, "LDA against r²SCAN+rVV10": {"on_each_member's_sign": {"agree": 3, "disagree": 0}, "on_each_pair's_order": {"agree": 1, "disagree": 2}, "mean_difference": 4.27, "mean_absolute_difference_as_percent_of_the_mean_size": 49.4, "mean_absolute_difference_in_changes_between_members_as_percent_of_their_mean_size": 166.0}}}, {"quantity": "the permittivity between fields of ±1 MV/cm along the most polarisable axis", "methods_and_checks": ["DFT in VASP at 0 K, in small ordered cells, from structures that the learned potential PET-MAD proposed. Each functional has its own relaxations. Of the checks against measurements that bear on such cells, r²SCAN+rVV10 passed none and missed 1, as the members' records say. A doped cell is one arrangement in one shape of cell, either of which can decide the sign of a change."], "members": [{"member": "1 F for O", "note": "Its own record lists a doubt.", "r²SCAN+rVV10": 113.0, "PBEsol": 120.0, "LDA": 76.6}, {"member": "1 Ta for Ti", "note": "The field switches it in r²SCAN+rVV10 and PBEsol. Its own record lists a doubt.", "r²SCAN+rVV10": 97.3, "PBEsol": 104.0, "LDA": 78.3}, {"member": "1 interstitial H", "note": "Its own record lists a doubt.", "r²SCAN+rVV10": 67.0, "PBEsol": 70.9, "LDA": 42.2}], "agreement": {"margin": 2.3, "all methods": {"on_each_member's_sign": {"agree": 3, "disagree": 0}, "on_each_pair's_order": {"agree": 2, "disagree": 0, "too_close_to_tell": 1}}, "PBEsol against r²SCAN+rVV10": {"on_each_member's_sign": {"agree": 3, "disagree": 0}, "on_each_pair's_order": {"agree": 3, "disagree": 0}, "mean_difference": 5.87, "mean_absolute_difference_as_percent_of_the_mean_size": 6.3, "mean_absolute_difference_in_changes_between_members_as_percent_of_their_mean_size": 6.7}, "LDA against r²SCAN+rVV10": {"on_each_member's_sign": {"agree": 3, "disagree": 0}, "on_each_pair's_order": {"agree": 2, "disagree": 0, "too_close_to_tell": 1}, "mean_difference": -26.7, "mean_absolute_difference_as_percent_of_the_mean_size": 28.9, "mean_absolute_difference_in_changes_between_members_as_percent_of_their_mean_size": 37.8}}}, {"quantity": "the gap, in eV", "methods_and_checks": ["DFT in VASP at 0 K, in small ordered cells, from structures that the learned potential PET-MAD proposed. Each functional has its own relaxations, but for the hybrids and any G₀W₀, which are on the r²SCAN+rVV10 structures. Of the checks against measurements that bear on such cells, HSE06 passed 1 and missed none, as the members' records say. A doped cell is one arrangement in one shape of cell, either of which can decide the sign of a change."], "members": [{"member": "1 F for O", "note": "Its own record lists a doubt.", "r²SCAN+rVV10": 2.51, "PBEsol": 2.12, "LDA": 2.11, "HSE06": 3.66, "dielectric-dependent hybrid": 3.66}, {"member": "1 Ta for Ti", "note": "Its own record lists a doubt.", "r²SCAN+rVV10": 2.52, "PBEsol": 2.12, "LDA": 2.09, "HSE06": 3.66, "dielectric-dependent hybrid": 3.67}, {"member": "1 interstitial H", "note": "Its own record lists a doubt.", "r²SCAN+rVV10": 2.65, "PBEsol": 2.24, "LDA": 2.31, "HSE06": 3.82, "dielectric-dependent hybrid": 3.8}], "agreement": {"margin": 0.02, "all methods": {"on_each_member's_sign": {"agree": 3, "disagree": 0}, "on_each_pair's_order": {"agree": 2, "disagree": 0, "too_close_to_tell": 1}}, "PBEsol against r²SCAN+rVV10": {"on_each_member's_sign": {"agree": 3, "disagree": 0}, "on_each_pair's_order": {"agree": 2, "disagree": 0, "too_close_to_tell": 1}, "mean_difference": -0.4, "mean_absolute_difference_as_percent_of_the_mean_size": 15.6, "mean_absolute_difference_in_changes_between_members_as_percent_of_their_mean_size": 14.3}, "LDA against r²SCAN+rVV10": {"on_each_member's_sign": {"agree": 3, "disagree": 0}, "on_each_pair's_order": {"agree": 2, "disagree": 0, "too_close_to_tell": 1}, "mean_difference": -0.39, "mean_absolute_difference_as_percent_of_the_mean_size": 15.2, "mean_absolute_difference_in_changes_between_members_as_percent_of_their_mean_size": 64.3}, "HSE06 against r²SCAN+rVV10": {"on_each_member's_sign": {"agree": 3, "disagree": 0}, "on_each_pair's_order": {"agree": 2, "disagree": 0, "too_close_to_tell": 1}, "mean_difference": 1.15, "mean_absolute_difference_as_percent_of_the_mean_size": 45.1, "mean_absolute_difference_in_changes_between_members_as_percent_of_their_mean_size": 21.4}, "dielectric-dependent hybrid against r²SCAN+rVV10": {"on_each_member's_sign": {"agree": 3, "disagree": 0}, "on_each_pair's_order": {"agree": 2, "disagree": 0, "too_close_to_tell": 1}, "mean_difference": 1.15, "mean_absolute_difference_as_percent_of_the_mean_size": 44.9, "mean_absolute_difference_in_changes_between_members_as_percent_of_their_mean_size": 0.0}}}]}